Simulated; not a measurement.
{"formula": "BaSrZnGa", "space_group": "F-43m", "property": "Bader charges", "method": {"name": "r²SCAN, with Bader's analysis of the density", "program": "our DFT code", "known_error": "In our tests on over 100 crystals, our DFT code's and VASP's mean charges of an element differed by 0.01 e in the median, and by about 0.3 e at most, in perchlorates, where our DFT code's match a calculation with all the electrons."}, "notes": ["A Bader charge is not an oxidation state: in a salt it's usually smaller, and in an alloy it also counts how the atoms share the space.", "Our own script averages the atoms' charges, and gives any maximum of the density on a bond between two like atoms of a non-metal or metalloid to those atoms.", "Electrons between the atoms, as in an electride, count as an atom's unless the density has a maximum there."], "structure": {"cell": {"a": 7.968}, "sites": [["Ba", "4a", 0, 0, 0], ["Sr", "4b", 0.5, 0.5, 0.5], ["Zn", "4c", 0.25, 0.25, 0.25], ["Ga", "4d", 0.75, 0.75, 0.75]], "relaxed_in": "r²SCAN", "starting_structure": "a calculated one from the Alexandria database"}, "values": {"mean_charges_e": {"Ba": 1.04, "Sr": 1.28, "Zn": -0.92, "Ga": -1.4}, "mean_basin_volumes_Å3": {"Ba": 29.7, "Sr": 22.4, "Zn": 34.3, "Ga": 40.1}}, "ground_state": {"method": "r²SCAN", "program": "our DFT code", "energy_above_hull_meV_per_atom": 78, "magnetic_order": "none"}, "run_times": {"this_property": ["Our DFT code, r²SCAN single point with Bader charges (4 atoms, 12×12×12 k-mesh): 16 s on 4 vCPUs (Intel Xeon)."]}}